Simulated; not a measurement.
{"formula": "YZrSb2", "space_group": "R-3m", "property": "plasma frequency and Fermi velocity", "method": {"name": "r²SCAN+rVV10", "program": "The DFT code and BoltzTraP2 26.3.1", "known_error": "In our tests on 28 metals, its plasma frequencies missed the measured ones by 13% in the median and were mostly too high, most of all in the magnets Fe and FeSn, at 1.7 and 2.6 times the measured."}, "notes": ["BoltzTraP2 interpolated the bands from 213 irreducible k-points. The sums over the Fermi surface are at 300 K, without spin–orbit coupling. The plasma frequency is Drude's, unscreened. All electrons are taken to have one mean free path λ, which isn't calculated. Correlations that make electrons heavier are left out."], "values": {"plasma_frequency_eV": 4.0, "rms_fermi_velocity_1e5_m_per_s": 5.36, "resistivity_times_mean_free_path_1e-16_ohm_m2": 17.6, "lowest_plasma_frequency_eV": 3.81, "highest_plasma_frequency_eV": 4.09, "resistivity_times_mean_free_path_along_best_axis_1e-16_ohm_m2": 16.9, "resistivity_times_mean_free_path_along_worst_axis_1e-16_ohm_m2": 19.3}, "structure": {"cell": {"a": 4.216, "c": 20.924}, "sites": [["Y", "3a", 0, 0, 0], ["Zr", "3b", 0, 0, 0.5], ["Sb", "6c", 0, 0, 0.2455]], "relaxed_in": "r²SCAN+rVV10", "starting_structure": "a calculated one from the Alexandria database"}, "ground_state": {"method": "r²SCAN+rVV10", "program": "dft", "energy_above_hull_meV_per_atom": 65, "magnetic_order": "none"}, "notes_on_the_results": {"notes": ["The plasma frequency is 4.09 eV in the ab plane and 3.81 along c, with a root mean square of 4.00. On their own k-mesh, these sums have 0.57 states per eV and atom at the Fermi level.", "The resistivity times λ is 16.9 × 10⁻¹⁶ Ω m² in the ab plane and 19.3 along c, with a harmonic mean of 17.6."]}, "run_times": {"this_property": ["r²SCAN+rVV10 single point with band energies, 2 runs (4 atoms, 500 k-points): 12 s (bands at 98 k-points) and 13 s (bands at 213 k-points) on 4 vCPUs (Intel Xeon).", "r²SCAN+rVV10 single point with band energies (4 atoms, 500 k-points, bands at 320 k-points): 11 s on 16 vCPUs (Intel Xeon).", "BoltzTraP2, band interpolation and Boltzmann transport, 2 runs (4 atoms, 6 bands): 6 s (98 irreducible k-points) and 7 s (213 irreducible k-points) on 4 vCPUs (AMD EPYC).", "Together these used 5.5 vCPU-minutes."]}}